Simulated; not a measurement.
{"formula": "Mn3Ga2O8", "space_group": "C2/m", "property": "lattice thermal conductivity", "of": {"temperature_K": 300}, "method": {"name": "the phonons' Boltzmann equation with three-phonon, four-phonon and isotope scattering but none by spins, and wave-like tunnelling between branches, on forces from r²SCAN+U", "program": "The DFT code, phono3py 4.13 and FourPhonon 1.3, with our own scripts for the force constants", "known_error": "In our test of r²SCAN near 300 K on 44 crystals that are bonded in three dimensions, it lay typically 13% above single crystals' measured values and 50% above polycrystals', and one in ten was off by a factor of 2. None of those was a metal or a magnet, or held hydrogen."}, "notes": ["The conductivity is a mean over directions, for the perfect lattice as it is at 0 K, whether or not that survives to this temperature.", "The force constants were fitted to the forces in 54 randomly displaced supercells, with Born charges found by perturbation theory with PBEsol+U, on the crystal as relaxed in that, with a U of 3.9 eV on Mn.", "The strongest bonds set the cubic forces' share, which says little of a loosely held atom.", "The carriers' medians are weighted by the heat that each mode carries, and that of the free path needn't be the product of the other two. These medians follow whichever modes still carry the heat, so more scattering can raise them.", "The carriers' speed along a direction is only its part that way, and the figures that name no direction are of the mean.", "Branches are counted from the lowest at each wavevector.", "The phonons' mesh has 630 wavevectors, and a listed mode's share of the heat is that of all its equivalent wavevectors together. The modes nearest Γ also stand for the longer waves that the mesh misses, so their shares, and those of the lowest frequencies, depend on the mesh.", "Tunnelling between branches is in the conductivity, and is left out of the shares of the heat and of the medians.", "The crystal is taken as perfectly ordered, and any mixing of its elements on one kind of site, as in a solid solution, would usually lower the conductivity, and greatly if their masses differ widely.", "An element's sites are numbered in the order in which the structure lists them.", "The heat capacity and the diffusivity too are the vibrations' alone.", "Wavevectors q are in the reciprocal axes of the conventional cell.", "The remaining notes are on the crystal's structure and ground state.", "In our tests on oxides, the gap in r²SCAN with a U missed measured ones by 0.5 eV on average, and was about as often too wide as too narrow.", "r²SCAN+U can choose the wrong magnetic order, or give one to a crystal that really has none."], "values": {"conductivity_W_per_m_K": 12, "conductivity_by_axis_W_per_m_K": {"a": 9.5, "b": 16, "c": 9.3}, "principal_conductivities_W_per_m_K": [7.3, 11, 16], "isotopically_pure_conductivity_W_per_m_K": 12, "conductivity_in_100_nm_grains_W_per_m_K": 6.9, "conductivity_by_axis_within_one_100_nm_grain_W_per_m_K": {"a": 5.5, "b": 10, "c": 5.2}, "frequency_below_which_heat_is_carried_in_100_nm_grains_cm-1": {"50%": 95, "90%": 301}, "percent_of_heat_by_the_lowest_three_branches_in_100_nm_grains": 63, "lattice_thermal_diffusivity_mm2_per_s": 4.2, "isochoric_heat_capacity_MJ_per_m3_K": 2.78, "heat_carriers": {"median_free_path_nm": 71, "median_speed_km_per_s": 3.7, "median_lifetime_ps": 16, "percent_of_heat_capacity_that_carries_half_the_heat": 0.7}, "heat_carriers_along_the_best_direction": {"median_speed_km_per_s": 3.1, "median_lifetime_ps": 14, "percent_of_heat_capacity_that_carries_half_the_heat": 0.43}, "heat_carriers_along_the_worst_direction": {"median_speed_km_per_s": 2.4, "median_lifetime_ps": 14, "percent_of_heat_capacity_that_carries_half_the_heat": 0.43}, "frequency_below_which_heat_is_carried_cm-1": {"50%": 76, "90%": 217}, "percent_of_heat_by_frequency_cm-1": {"0 to 50": 25, "50 to 100": 46, "100 to 150": 8, "150 to 200": 8, "200 to 250": 4, "250 to 300": 2, "300 to 350": 1, "over 350": 5}, "percent_of_heat_by_branch": {"1": 18, "2": 33, "3": 26, "4": 1, "5": 2, "6": 3, "7 to 39": 17}, "modes_that_carry_the_most_heat": [{"branch": 3, "at": "q = (0, 1/7, 0)", "equivalent_wavevectors": 2, "frequency_cm-1": 71, "speed_km_per_s": 8.0, "lifetime_ps": 47, "percent_of_heat": 5.3}, {"branch": 3, "at": "q = (0, 1/7, 1/9)", "equivalent_wavevectors": 4, "frequency_cm-1": 81, "speed_km_per_s": 7.3, "lifetime_ps": 22, "percent_of_heat": 3.2}, {"branch": 2, "at": "q = (0, 1/7, 0)", "equivalent_wavevectors": 2, "frequency_cm-1": 34, "speed_km_per_s": 4.0, "lifetime_ps": 100, "percent_of_heat": 2.9}, {"branch": 2, "at": "q = (0, 0, 1/9)", "equivalent_wavevectors": 2, "frequency_cm-1": 27, "speed_km_per_s": 3.9, "lifetime_ps": 140, "percent_of_heat": 2.9}, {"branch": 3, "at": "q = (1/5, 1/7, 0)", "equivalent_wavevectors": 4, "frequency_cm-1": 76, "speed_km_per_s": 7.5, "lifetime_ps": 16, "percent_of_heat": 2.5}, {"branch": 3, "at": "q = (1/5, 0, 0)", "equivalent_wavevectors": 2, "frequency_cm-1": 44, "speed_km_per_s": 6.1, "lifetime_ps": 46, "percent_of_heat": 2.4}, {"branch": 2, "at": "q = (1/5, 0, −1/9)", "equivalent_wavevectors": 2, "frequency_cm-1": 37, "speed_km_per_s": 4.0, "lifetime_ps": 110, "percent_of_heat": 2.2}, {"branch": 2, "at": "q = (1/5, 1/7, 0)", "equivalent_wavevectors": 4, "frequency_cm-1": 45, "speed_km_per_s": 4.3, "lifetime_ps": 42, "percent_of_heat": 2.1}], "heat_capacity_weighted_anharmonic_linewidth_percent_of_frequency": 1.6, "cubic_forces_at_classical_thermal_displacements_percent_of_harmonic": 15, "four_phonon_percent_of_heat_carrying_phonons_scattering": 7, "tunnelling_percent_of_conductivity": 3}, "structure": {"cell": {"a": 9.516, "b": 5.592, "c": 5.311, "beta": 92.54}, "sites": [["Mn", "2a", 0, 0, 0], ["Mn", "4h", 0, 0.2524, 0.5], ["Ga", "4i", 0.2942, 0, 0.9292], ["O", "4i", 0.0907, 0, 0.325], ["O", "4i", 0.3928, 0, 0.6389], ["O", "8j", 0.1319, 0.2274, 0.882]], "relaxed_in": "r²SCAN+U (U = 1.7 eV on Mn)", "starting_structure": "a calculated one from the Alexandria database"}, "ground_state": {"method": "r²SCAN+U", "program": "dft", "energy_above_hull_meV_per_atom": 12, "magnetic_order": "antiferromagnetic"}, "notes_on_the_results": {"notes": ["The direction of the lowest principal value lies 42° from the normal to a and b.", "The forces are those of the antiferromagnetic state that was calculated, at 0 K. Its spins or orbitals then have less symmetry than the crystal, so the fit averages the force constants over their domains, and misses the harmonic forces by 0.6%. Heat that the spins carry is left out, and so is their scattering of phonons. That scattering would lower the lattice's part, above all where the spins are disordered. In our test at 300 K, MnF₂, MnO and MnTe, and NiO and Fe₂O₃ with a U, came out at 0.7 to 1.4 times their measured conductivities, but Cr₂O₃ at 3.4 times.", "The conductivity would be 8% higher without four-phonon scattering, and unchanged in the relaxation-time approximation.", "Our own correction for the longest sound waves, which phono3py's mesh samples poorly, gives 16% of the conductivity.", "The grains' walls are taken to scatter every phonon. The conductivity in grains includes 0.41 W/(m K) of tunnelling, which was calculated again with the walls' scattering added to the modes' widths. The values by axis within one grain include tunnelling.", "Tunnelling isn't calculated again for the mean values without four-phonon scattering and with one isotope of each element, but is held at 0.41 W/(m K).", "By the fitted force constants, the lowest optical mode at Γ is 138 cm⁻¹, with 96% of its kinetic energy on Mn (96% on Mn2); and the lowest mode of the waves that double the cell, at q = (1, 0, 1/2), is 77 cm⁻¹, with 42% of its kinetic energy on Mn (42% on Mn2), 34% on Ga and 24% on O. A mode can be low because its atoms are heavy, so these shares needn't show which atom is held most loosely.", "A separate calculation of its harmonic spectrum, by frozen waves, found no imaginary mode at its own wavevectors."]}, "run_times": {"this_property": ["Drawing of randomly displaced supercells: 3 s on 4 vCPUs (Intel Xeon).", "r²SCAN+U single point, 58 runs (spin-polarised): from 33 s (104 atoms, 6 k-points) to 2.2 min (130 atoms, 12 k-points) on 16 vCPUs (AMD EPYC), summing to 66 min.", "PBEsol+U single point, 3 runs (26 atoms, spin-polarised): from 6 s (32 k-points) to 18 s (147 k-points) on 16 vCPUs (AMD EPYC), summing to 31 s.", "PBEsol+U search for the lowest filling of the orbitals (26 atoms, 8 k-points, spin-polarised, light settings): 13 s on 4 vCPUs (AMD EPYC 7R13).", "PBEsol+U relaxation (26 atoms, 32 k-points, spin-polarised, 5 steps): 4 s on one H100 GPU.", "PBEsol+U single point with band energies (26 atoms, 147 k-points, bands at 132 k-points, spin-polarised): 37 s on 16 vCPUs (AMD EPYC).", "PBEsol+U single point with band energies (26 atoms, 147 k-points, bands at 36 k-points, spin-polarised): 49 s on 4 vCPUs (Intel Xeon 6975P-C).", "PBEsol+U DFPT permittivity and Born charges with their ground state (26 atoms, 90 k-points, 360-point k-mesh for the field's response in a reduced basis, spin-polarised): 19 min on 32 vCPUs (Intel Xeon).", "phono3py and FourPhonon, phonon Boltzmann transport with three-phonon scattering and randomly sampled four-phonon processes, after a fit of force constants to given forces (13 atoms, 630 three-phonon q-points): 7.4 min on 16 vCPUs (AMD EPYC).", "Together these used 30 vCPU-hours and 4 s of an H100."]}}